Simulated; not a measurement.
{"formula": "Zn2SnSe4", "space_group": "I-4", "property": "point defect", "of": {"defect": "Se on Sn's site"}, "method": {"name": "r²SCAN+rVV10 supercell at one k-point, searched from several starting structures in PBEsol, corrected for its size, and set against HSE06's band edges", "program": "VASP 6.6.1, with our DFT code for the band edges and the permittivity, and pydefect 0.10.1 for the correction"}, "notes": ["Charges from +2 to −2 were calculated, in a supercell of 56 atoms whose images lie 11.2 Å apart. There, at one mean-value k-point, away from Γ, VASP relaxed 18 defect structures with PBEsol, and then, with r²SCAN+rVV10, the best at each charge that the defect held. A relaxation stops, often at its first step in the second functional, once it is predicted to gain under 4 meV more in the first or 8 meV in the second, and that gain is counted. One that runs out of steps may have up to 50 meV left. The size correction (after Kumagai and Oba) uses a static permittivity of 10.3 to 10.5 by axis.", "The remaining notes are on the crystal's structure and ground state.", "The gap in r²SCAN+rVV10 is typically 20 to 30% too narrow, by our tests.", "With spin–orbit coupling a gap in r²SCAN+rVV10 is usually too narrow, so it needn't be nearer the real one than the gap without."], "caution": "Some of these results are doubtful; see the notes after them.", "values": {"host_band_gap_eV": 1.77, "stable_charges": [1, 0, -1], "transition_levels": [{"charges": "+1/0", "above_valence_band_eV": 0.25, "below_conduction_band_eV": 1.52}, {"charges": "0/-1", "above_valence_band_eV": 1.39, "below_conduction_band_eV": 0.38}], "formation_energy_with_fermi_level_at_valence_band_top_eV": {"+1": 1.2, "0": 1.45, "-1": 2.84, "-2": 4.68}, "formation_energy_with_fermi_level_in_mid_gap_eV": 1.45, "growth_for_these_energies": {"favours_the_defect": "most", "chemical_potentials_from_elements_at_0_K_eV": {"Se": 0.0, "Sn": -1.33}, "in_equilibrium_with": ["the phases into which the crystal would decompose, in its place", "elemental Se", "solid SnSe₂ from the Materials Project"]}, "opposite_growth": {"chemical_potentials_from_elements_at_0_K_eV": {"Se": -0.37, "Sn": -0.58}, "in_equilibrium_with": ["the phases into which the crystal would decompose, in its place", "solid SnSe₂ from the Materials Project", "solid SnSe from the Materials Project"], "adds_to_formation_energy_eV": 1.12}, "unpaired_electrons": {"+1": 1, "0": 0, "-1": 1}, "capture_of_a_carrier": {"charge_before": -1, "captures": "hole", "zero_phonon_line_eV": 1.39, "relaxation_energy_eV": 0.66, "mean_phonon_energy_meV": 13, "huang_rhys_factor": 51.2, "classical_barrier_to_nonradiative_capture_eV": 0.2, "emission_peak_if_radiative_eV": 0.73, "emission_width_at_300_K_eV": 0.44}}, "structure": {"cell": {"a": 5.586, "c": 11.244}, "sites": [["Zn", "2a", 0, 0, 0], ["Zn", "2c", 0, 0.5, 0.25], ["Sn", "2b", 0, 0, 0.5], ["Se", "8g", 0.2277, 0.2586, 0.8634]], "relaxed_in": "r²SCAN+rVV10", "starting_structure": "a calculated one from the Alexandria database"}, "ground_state": {"method": "r²SCAN+rVV10", "program": "our DFT code", "energy_above_hull_meV_per_atom": 27, "magnetic_order": "none"}, "notes_on_the_results": {"notes": ["Aligned by the mean electrostatic potential, HSE06's valence-band top lies 0.29 eV below r²SCAN+rVV10's, and its conduction-band bottom 0.23 eV above r²SCAN+rVV10's, whose gap is 1.25 eV with the supercell's settings. These values leave out spin–orbit coupling, which narrows the ground state's gap by 0.11 eV. Unless it is said below, a deep level stays put while those edges move, so its depth changes by that edge's shift.", "At a charge of +1, with one unpaired electron and 75% of the atoms' spin on four Se, it has 4 Se at 2.46 to 2.56 Å, where Sn had 4 Se at 2.55 Å. At a charge of 0, it has 4 Se at 2.49 to 2.60 Å, where Sn had 4 Se at 2.55 Å. At a charge of −1, with one unpaired electron and 86% of the atoms' spin on two Se, it has 4 Se at 2.53 to 3.04 Å, where Sn had 4 Se at 2.55 Å, and lies 0.6 Å off the site.", "These energies put the crystal 27 meV per atom above its competing phases of other formulas, which is within the functional's error, so it is taken as level with them, which narrows the chemical potentials' range or fixes them.", "At a charge of −1 the defect can capture a hole from the valence-band top, which frees 1.39 eV. The atoms then move, by 5.6 amu^½ Å in mass-weighted distance, and give 0.66 eV to phonons, so the emission peaks at 0.73 eV. Of that relaxation, 0.07 eV is the correction for the cell's size, mostly for the ions' polarisation beyond it. The motion and its forces are only those within the cell. By the forces that set off that motion, the phonons' mean energy is 13 meV, and so the Huang–Rhys factor is 51. That makes the band 0.22 eV wide at half its height in the cold, and 0.44 eV at 300 K. The two states' parabolas cross 0.20 eV up, which is the classical barrier to capture without light. Any error in HSE06's gap passes into these energies. Stiff modes rule the phonons' mean energy, so the Huang–Rhys factor is a lower bound. In our tests in GaN, this method's emission peaks were 0.15 to 0.9 eV too low.", "The level (+1/0) lies inside r²SCAN's own valence band, and would leave the gap if it moved with that edge to HSE06's. Only the nearest neighbours are listed, so longer bonds may be left out.", "Another form of this crystal is 2 meV per atom lower, so this one may be unstable to a distortion that this supercell can't hold."], "on_the_method": {"known_error": "This sort of defect wasn't checked systematically, but donors' levels deeper than 0.1 eV were 0.4 eV from measured ones on average, and anion vacancies' 0.6 eV; formation energies were 0.5 eV off for Schottky and Frenkel pairs, nearly all in halides, and a like calculation of neutral oxygen vacancies was 0.8 eV off."}}, "run_times": {"this_property": ["Our DFT code, r²SCAN single point, 2 runs (7 atoms): 6 s (4×4×4 k-mesh) and 11 s (245 k-points) on 4 vCPUs (AMD EPYC).", "Our DFT code, r²SCAN single point with band energies, 3 runs (7 atoms): from 7 s (4×4×4 k-mesh, bands at 3 k-points) to 11 s (4×4×4 k-mesh, bands at 49 k-points) on 4 vCPUs (AMD EPYC), summing to 26 s.", "Our DFT code, HSE06 single point with band energies (7 atoms, 5×5×5 k-mesh, bands at 2 k-points): 86 s on 16 vCPUs (AMD EPYC).", "Our DFT code, r²SCAN DFPT Γ-point phonons, permittivity and Born charges with their ground state (7 atoms, 128 k-points, further k-points of its own for the field's response): 49 s on 16 vCPUs (AMD EPYC).", "pydefect, finite-size charge corrections, 17 runs: 2 to 3 s each on 4 vCPUs (AMD EPYC), summing to 40 s.", "Its runs, timed or not, include those on the perfect crystal, and any on an element, but not those behind its hull of competing phases."]}}